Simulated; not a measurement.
{"film": "amorphous Ga–Zn oxide (Ga:Zn = 2:1)", "defect": "an added H₂ molecule", "series": "H₂ molecules in amorphous Ga–Zn oxide (Ga:Zn = 2:1), from site to site", "method": "Plane-wave PAW DFT in our DFT code, at the one k-point (¼, ¼, ¼) and at the film's own fixed lattice. r²SCAN found the structures, with the middle of a smooth cutoff at 330 eV in the searches and then at 540 eV. HSE06, DD-PBE0 and HISS are single points at those structures, at 510 eV. DD-PBE0 has 1/ε∞ = 0.313 of exact exchange, by the film's calculated ε∞, and HISS is a double range-separated hybrid. An even number of electrons was relaxed without spin, and then tested for a lower magnetic state in r²SCAN, but in the hybrids only at saddles with a narrow gap. \"HSE06, relaxed\" is no single point, but has each structure converged again in HSE06. At each charge DFT relaxed starting structures about the site, and for a full shell that stayed there a learned potential proposed more. The lowest form at the site was taken, which needn't be the lowest in the cell. Where hops were searched, it then settled, step by step, into any lower minimum that it reaches with its electrons kept, either over less than 0.2 eV or, if that minimum is no hop away, by a way no higher than its lowest hop. Values are for the settled form unless they say otherwise. Only intact H₂ was searched, and a split pair may lie lower. Its turning is treated as a harmonic vibration, which is crude in a wide void. A formation energy has the Fermi level at the conduction edge, counts O from ½O₂ and H from ½H₂ at rest, and has Kumagai and Oba's correction for a charge's images. A level (q/q′) is the Fermi level at which those charges tie. Levels are counted from the same method's conduction edge in the perfect cell, with its atoms at rest, so a negative one is in the gap and a positive one in the band. That edge is at Γ, from a 2×2×2 mesh. Electrons that spread over more than a quarter of the atoms are the band's, and give no value. Atoms' shares and charges, lengths and harmonic wavenumbers are r²SCAN's. A free energy adds the ideal gas and three modes for each atom that comes or goes, and no other change in the film's vibrations or edges. To see whether the glass itself had relaxed, each full shell's form was undone, with any missing O put back in the best of up to 25 holes. A form one hop away wasn't, and may include such a gain. It's the end of one of the lowest few hops, and others may end lower. In, Ga and Zn count as bonded to O within 2.65, 2.35 and 2.5 Å, and to H within 2.45, 2.2 and 2.25. A bond to O is broken or made if it passes that by 0.15 Å on both sides. Coordinates are in Å from the O, the vacant site, the H or the middle of two H.", "film's_making": "The film is modelled by 8 cubic, periodic and stoichiometric cells of 168 atoms, with no surface and no hydrogen of their own. A learned potential cooled each from a melt, at 10 K/ps from 1,900 to 700 K, at no pressure. r²SCAN relaxed the cells to zero pressure, though a cube keeps a shear stress of about 1 GPa, and aged them: it put a vacancy (neutral, and +2) or a proton at each O, or a hydride beside each metal atom, relaxed, undid that and relaxed again, and kept any form that was over 0.04 eV lower with no O–O or metal–metal bond. A wider search can still find lower ones. A sputtered or ALD film isn't made so, and its structure may differ.", "known_errors": "At 34 sites r²SCAN's search was repeated with twice the effort and another seed. Of their 60 forms, 49 kept their energy within 0.05 eV. Seven came out lower, by up to 0.4 eV (about 30% of r²SCAN's gap), and four higher, by up to 0.75. Forms in five compositions were relaxed again in cells eight times as large, in r²SCAN at the lower cutoff and with no new search. Some bare vacancies then gave their electrons to the band, and fell by 0.4 to 1.5 eV (30% of r²SCAN's gap or more), so the small cell can hold forms that a film wouldn't. They were all three neutral ones whose filled level lay within 0.3 eV of the conduction edge, three of 13 from there to 0.7, and seven of nine at +1 within 0.6, but none of 13 deeper forms. With electrons kept at the defect, 39 levels moved by 0.05 eV (root mean square; 4% of that gap), and 81 formation energies by 0.06, but 20 others, in which more than five atoms move over 0.5 Å, by 0.18 (15%). At the same structures, 16 r²SCAN levels differed in VASP by 0.04 eV, and 40 formation energies by 0.07 (root mean squares; 3 and 5% of the gap). From each method's conduction edge, 29 levels lay on average 0.57 eV higher in r²SCAN than in the RPA with G₀W₀'s edge, and 0.40 higher in HSE06 (19 and 14% of G₀W₀'s gap). DD-PBE0's and HISS's differed from the RPA's by 2 and 5% of it (root mean squares), though their gaps are 17% wider.", "lab_check": "We found no measured energy of H₂ in such a film, so that is unchecked. In crystalline ZnO, r²SCAN's harmonic H–H stretch was 1.4% under the one that measured lines imply.", "cell": {"atoms": "Ga48 Zn24 O96", "side_Å": 12.94, "film's_density_g/cm³": 5.08}, "site": "cell 8, site 104, an O that was chosen beside its cell's widest void", "cell's_gap_eV": {"r²SCAN": 2.05, "HSE06": 3.3, "DD-PBE0": 4.65, "HISS": 4.25, "HSE06, relaxed": 3.33}, "charges": [{"charge": "0", "starting_structures": "33, of which 4 went to another place or bonding", "hydrogen_is": "H₂", "hydrogen": [{"nearest_O_Å": 2.577, "other_H_Å": 0.746, "Bader_charge_e": -0.02}, {"nearest_O_Å": 2.63, "other_H_Å": 0.746, "Bader_charge_e": 0.01}], "from_the_chosen_site_Å": 2.79, "film's_change": {"furthest_move": "Zn by 0.75 Å", "move_over_0.5_Å": "1 Zn", "bonds_broken": "1 Zn–O", "bonds_made": "1 Zn–O"}, "atoms_within_3.5_Å_xyz": "H -0.03 0.31 -0.20; H 0.03 -0.31 0.20; Zn 2.46 0.26 -0.16; O -2.60 0.17 0.88; O 1.82 1.30 -1.70; O 2.14 0.49 1.83; Zn -1.57 -0.98 2.20; O 0.07 -2.26 -1.81; O -0.69 -2.57 1.34; Ga -2.54 1.55 -0.37; O -1.23 2.57 -1.19; O 2.59 -1.63 -0.53; Zn 0.76 2.85 -1.26; Ga -0.52 -3.31 -0.37; O -2.64 -1.11 -1.83; Ga 0.95 0.74 3.18; Ga -1.17 -1.41 -2.90", "H's_wavenumbers_cm⁻¹": [4330, 464, 426, 275, 186, 112], "formation_energy_eV": {"r²SCAN": 0.03, "HSE06": 0.14, "DD-PBE0": 0.12, "HISS": 0.1, "HSE06, relaxed": 0.14}, "to_add_for_a_free_energy_eV": {"for its H, against 0.05 bar of H₂": {"100 °C": 0.52, "250 °C": 0.7, "400 °C": 0.87}}}], "note_on_the_runs": "A run of rough relaxations has up to four, with the time of all and the steps of the longest.", "run_times": ["rough r²SCAN relaxations of a search, in our DFT code, 12 runs (168 to 170 atoms): 73 to 965 s each on 4 vCPUs (AMD EPYC, Intel Xeon).", "relaxations with a learned potential, and not DFT (170 atoms): 6 s on one shared H100.", "r²SCAN relaxation and single point, in our DFT code, 3 runs (168 to 170 atoms): 240 to 447 s each on 8 vCPUs (AMD EPYC, Intel Xeon).", "single points in HSE06, DD-PBE0, HISS, with the search for lower states, in our DFT code, 2 runs (168 to 170 atoms): 42 to 48 s each on one H100.", "HSE06 relaxation and single point, in our DFT code, 2 runs (168 to 170 atoms): 20 to 31 s each on one H100.", "r²SCAN force constants by finite differences, in our DFT code (170 atoms): 357 s on 8 vCPUs (AMD EPYC).", "the molecule H₂ in each method, in our DFT code (2 atoms): 56 s on one H200.", "single points in r²SCAN, HSE06, DD-PBE0, HISS, with the search for lower states, in our DFT code (168 atoms): 124 s on one H100.", "single points in HSE06, with the search for lower states, in our DFT code (168 atoms): 38 s on one H100."]}